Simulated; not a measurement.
{"formula": "TiTaSi2Sb2", "space_group": "P4mm", "property": "relaxed structure and formation energy", "method": {"name": "r²SCAN", "program": "dft", "known_error": "On compounds other than oxides and halides in our tests, it missed measured formation enthalpies by 0.06 eV per atom and volumes by 1.6% on average. Its competing phases and elements may have used any of our builds. Put on one zero, their energies agreed within 0.13 meV per atom in nine of ten, but about one magnetic run in fifty ended in another state."}, "notes": ["A learned potential took the relaxation's first steps, and DFT finished it. No distortion of lower symmetry was looked for, except any that an order of spins or orbitals brings, so the crystal may be unstable against one.", "The values with spin–orbit coupling rest on a further run, with no atom moved. All the others leave it out.", "The hull is built from a list of measured and predicted phases of these elements, in the same method. Most of those were relaxed by a learned potential and then loosely by DFT, which in a few left the potential's cell as it was.", "In our tests the cohesive energies of 22 transition metals missed by 0.4 eV per atom on average, and a compound carries its elements' errors in proportion.", "The states at the Fermi level are averaged over about 0.1 eV.", "A label such as Sb1 counts that element's sites, in the structure's order.", "Our list of phases has no other structure of this formula, so none was compared."], "structure": {"cell": {"a": 3.63, "c": 8.2}, "sites": [["Ti", "1a", 0, 0, 0], ["Ta", "1b", 0.5, 0.5, 0.4784], ["Si", "2c", 0.5, 0, 0.2382], ["Sb", "1a", 0, 0, 0.6297], ["Sb", "1b", 0.5, 0.5, 0.8626]], "relaxed_in": "r²SCAN", "before_relaxation": {"source": "a calculated one from the Open Quantum Materials Database", "space_group": "P4mm", "cell": {"a": 3.643, "c": 8.235}, "sites": [["Ti", "1a", 0, 0, 0], ["Ta", "1b", 0.5, 0.5, 0.4774], ["Si", "2c", 0.5, 0, 0.237], ["Sb", "1a", 0, 0, 0.6302], ["Sb", "1b", 0.5, 0.5, 0.8631]]}}, "values": {"formation_energy_eV_per_atom": -0.412, "energy_above_hull_meV_per_atom": 46, "cohesive_energy_eV_per_atom": 4.92, "band_gap_eV": 0.0, "states_at_fermi_level_per_eV_per_atom": 0.29, "unenhanced_sommerfeld_coefficient_mJ_per_K2_per_mol_of_atoms": 0.67, "density_g_per_cm3": 8.12, "volume_Å3_per_atom": 18.01, "magnetic_order": "none", "formation_energy_with_spin_orbit_eV_per_atom": -0.41, "band_gap_with_spin_orbit_eV": 0.0, "states_at_fermi_level_with_spin_orbit_per_eV_per_atom": 0.29, "dimensions_of_bonding": 3, "is_polar": true, "nearest_neighbours_Å": {"Si–Si": 2.57, "Ti–Si": 2.67, "Ta–Si": 2.68, "Ti–Sb": 2.8, "Ta–Sb": 2.85}, "neighbours": {"Ti": "4 Si at 2.67 Å and 5 Sb (4 at 2.80 and 1 at 3.04 Å)", "Ta": "4 Si at 2.68 Å and 5 Sb (4 at 2.85 and 1 at 3.15 Å)", "Si": "4 Si at 2.57 Å, 2 Ti at 2.67 Å and 2 Ta at 2.68 Å", "Sb1": "4 Ta at 2.85 Å, 1 Ti at 3.04 Å and 4 Sb at 3.20 Å", "Sb2": "4 Ti at 2.80 Å, 1 Ta at 3.15 Å and 4 Sb at 3.20 Å"}, "shortest_distances_of_other_pairs_Å": {"Si–Sb": 3.58, "Ti–Ti": 3.63, "Ta–Ta": 3.63}, "lowest_mixture_of_other_formulas": [{"formula": "TiSi", "space_group": "Pnma", "share_of_atoms": 0.333, "formation_energy_eV_per_atom": -0.796, "structure_is_from": "the Materials Project"}, {"formula": "Sb", "share_of_atoms": 0.333}, {"formula": "Ta5Si3", "space_group": "I4/mcm", "share_of_atoms": 0.191, "formation_energy_eV_per_atom": -0.669, "structure_is_from": "the Materials Project"}, {"formula": "TaSi2", "space_group": "P6_422", "share_of_atoms": 0.143, "formation_energy_eV_per_atom": -0.46, "structure_is_from": "the Materials Project"}], "energy_above_that_mixture_meV_per_atom": 46}, "notes_on_the_results": {"notes": ["The formation energy is relative to ω-Ti (lower in r²SCAN than its usual form), bcc Ta, diamond Si and rhombohedral Sb.", "No lower state came from starting with parallel or opposed spins."]}, "run_times": {"relaxation_and_ground_state": ["The learned potential PET-MAD, first guess at the structure, which DFT may not use (6 atoms): 11 s on 4 vCPUs (AMD EPYC).", "r²SCAN single point, 13 runs: from 6 s (6 atoms, 294 k-points, light settings) to 30 s (12 atoms, 192 k-points, spin-polarised, light settings) on 4 vCPUs (AMD EPYC), summing to 2.8 min.", "r²SCAN relaxation (6 atoms, 384 k-points, 6 steps): 17 s on 4 vCPUs (AMD EPYC).", "r²SCAN single point with band energies (6 atoms, 384 k-points, bands at 205 k-points): 11 s on 4 vCPUs (AMD EPYC).", "r²SCAN single point with density of states (6 atoms, 216 k-points, 1,728-point k-mesh for the density of states): 16 s on 4 vCPUs (AMD EPYC).", "r²SCAN+SOC single point with density of states (6 atoms, 216 k-points, 1,728-point k-mesh for the density of states): 13 s on 16 vCPUs (AMD EPYC).", "Together these used 18 vCPU-minutes."]}}